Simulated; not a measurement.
{"material": "amorphous Al₀.₈Ca₀.₂O₁.₀₂N₀.₂₅ on monolayer MoS₂", "family": "amorphous insulators on monolayer channels", "design": {"channel": "MoS2", "host": "Al", "guest": "Ca", "share": 0.2, "nitrogen": 0.2}, "what": "one periodic stack of amorphous Al₀.₈Ca₀.₂O₁.₀₂N₀.₂₅ and monolayer MoS₂, with two interfaces", "formula": "Al48Ca12Mo12H8N16O64S24", "method": "A stack is periodic, with one perfect trigonal prismatic sheet of 12 formula units between the two faces of a film of the insulator. The film was melted and quenched alone by the learned potential PET-MAD, with every mass set to 25 u, and four hydrogens on each face, which extra anions balance (two H₂O in an oxide). Restraints kept it within 21 Å, the anions apart, and each hydrogen on an anion near its face. That potential, with D3's dispersion, laid the sheet on the film and set the stack's height. Then r²SCAN+rVV10 relaxed its atoms for up to about eight steps at Γ, and r²SCAN at one other k-point lined up the sheet and the film's middle by the potentials at their atoms. The insulator's edges are medians over 6 cells of the glass alone, which PET-MAD quenched and r²SCAN relaxed. They are from PBE0 with 1/ε∞ of exact exchange, in one snapshot of PET-MAD's zero-point and 300 K vibrations. The sheet is cut from the 2H crystal, as r²SCAN+rVV10 relaxes that. Its edges are the free sheet's in HSE06, each moved as spin–orbit coupling moves r²SCAN's. The code is our DFT code, but for the crystal, the spin–orbit shifts and the glass's ε∞, which are VASP's.", "check_against_measurements": {"summary": "This method failed its check, against 20 barriers for holes by photoemission on MoS₂ and WS₂ of one or more layers. A change of insulator was 1.31 eV off (root mean square), where 0.5 was allowed and predicting no change gives 1.28. The values were 1.0 eV off, and the worst, one each of TiO₂ and ZnO, 2.5 eV. Three changes of channel on silica were 0.95 eV off, against 0.57. Six conduction edges by internal photoemission were from 0.4 eV too low to 1.4 eV too high. These figures are from before hydrogen was tethered to the anions in the melt. The channel's gap, which the barrier for electrons subtracts, is unchecked, as are the density, the permittivity and the bonds.", "properties": {}}, "caveats": ["The barriers rest on the dipoles of the film's faces, which the potential and the assumed amount of hydrogen set, and the standard errors leave that out. The potential feels no long-range field, and nothing keeps a film unpolarised. So a stack's barriers are for the film's middle, between faces whose own can differ by 2 eV. An insulator that is grown on a sheet may meet it quite differently, and its screening of the sheet's gap isn't included.", "A stack has a gap if r²SCAN gives it over 0.3 eV at its one k-point. The others are averaged in, and the mean is unsound if they are the majority.", "By our own rule, a cell is partly crystallised if its cations' strongest Bragg peak is over half a perfect crystal's. Glassy ones have 0.15 to 0.4 of it, and some lie between.", "The hybrid's gaps of these glasses can miss those of real films by about 2 eV either way. Silica's is 9.9 eV against a measured 8.9 (Afanas'ev and Stesmans, 2000).", "The quick quench leaves defects in some films, such as molecules of water, or silicon with under four anions."], "against_photoemission": "This very pair wasn't compared. In the check's Al₂O₃ on monolayer MoS₂, the insulator's conduction edge over the channel's valence edge is 0.31 eV above one group's measured value, and the barrier for holes is 0.61 eV below one group's measured value. In the check's Al₂O₃ on multilayer MoS₂, the barrier for holes is within 0.1 eV of the median of 2 series of measurements (whose values span 0.0 eV). Nitrogen moves the valence edge, and this design may miss by another amount.", "this_stack": {"electron_barrier_ev": 2.984, "hole_barrier_ev": 0.573, "r2scan_gap_at_one_k_point_ev": 0.531}, "mean_of_all_stacks": {"electron_barrier_ev": 2.554, "hole_barrier_ev": 1.006, "percent_with_a_gap": 87.5}, "partly_crystallised": false, "strongest_bragg_peak_of_the_cations": 0.208, "closest_pair_across_without_hydrogen": {"atoms": "S–O", "angstrom": 2.97}, "hydrogens_on_no_anion": 0, "oxygens_with_two_or_more_hydrogens": 0, "quench_ps": 15.3, "structure_from_learned_potential": {"lattice_angstrom": [[11.0, 0.0, 0.0], [-5.5, 9.526, 0.0], [0.0, 0.0, 25.663]], "sites_fractional": [["Mo", 0.1669, 0.6722, 0.0492], ["S", 0.8282, 0.334, 0.9899], ["S", 0.8313, 0.3403, 0.1112], ["Mo", 0.3305, 0.0058, 0.051], ["S", 0.9974, 0.6742, 0.9897], ["S", 0.9965, 0.6722, 0.1054], ["Mo", 0.1645, 0.1725, 0.0509], ["S", 0.8294, 0.8395, 0.9903], ["S", 0.8312, 0.8385, 0.1111], ["Mo", 0.3308, 0.5048, 0.0513], ["S", 0.997, 0.1718, 0.9901], ["S", 0.9977, 0.1727, 0.1115], ["Mo", 0.4974, 0.8387, 0.0512], ["S", 0.1652, 0.5033, 0.9898], ["S", 0.1638, 0.5067, 0.1111], ["Mo", 0.4968, 0.3382, 0.0513], ["S", 0.1663, 0.0084, 0.9897], ["S", 0.1635, 0.0053, 0.1112], ["Mo", 0.6633, 0.6712, 0.0508], ["S", 0.3313, 0.3391, 0.9907], ["S", 0.3308, 0.3388, 0.1118], ["Mo", 0.8301, 0.0058, 0.0511], ["S", 0.4966, 0.6717, 0.9906], ["S", 0.4976, 0.6717, 0.1118], ["Mo", 0.663, 0.1713, 0.0519], ["S", 0.3332, 0.8409, 0.9898], ["S", 0.3289, 0.8379, 0.1112], ["Mo", 0.827, 0.5018, 0.049], ["S", 0.4975, 0.1718, 0.9909], ["S", 0.4961, 0.1718, 0.1122], ["Mo", 0.9981, 0.8433, 0.0494], ["S", 0.661, 0.504, 0.9896], ["S", 0.6652, 0.5054, 0.1111], ["Mo", 0.9972, 0.3381, 0.0507], ["S", 0.6632, 0.0064, 0.9912], ["S", 0.6636, 0.0052, 0.1122], ["O", 0.9531, 0.806, 0.5157], ["N", 0.7661, 0.5206, 0.4855], ["O", 0.1277, 0.1915, 0.3589], ["O", 0.5437, 0.6459, 0.8194], ["O", 0.4119, 0.194, 0.4524], ["O", 0.2075, 0.9747, 0.6679], ["N", 0.5793, 0.0754, 0.2695], ["N", 0.7481, 0.4088, 0.7104], ["Ca", 0.0203, 0.2586, 0.4763], ["O", 0.9213, 0.5241, 0.7893], ["O", 0.0142, 0.6703, 0.2161], ["Al", 0.7741, 0.1222, 0.7676], ["O", 0.1658, 0.186, 0.2572], ["Ca", 0.9737, 0.9622, 0.3942], ["Al", 0.0489, 0.5149, 0.3774], ["O", 0.1394, 0.6992, 0.5816], ["Al", 0.7314, 0.8968, 0.4798], ["N", 0.3395, 0.8861, 0.4681], ["Al", 0.3198, 0.1033, 0.7107], ["Al", 0.707, 0.2674, 0.5748], ["O", 0.2604, 0.4764, 0.7026], ["Al", 0.6382, 0.7536, 0.585], ["Al", 0.8538, 0.878, 0.7619], ["Al", 0.734, 0.3794, 0.7819], ["O", 0.2962, 0.6261, 0.5108], ["O", 0.9285, 0.7284, 0.4013], ["Al", 0.4576, 0.3058, 0.6238], ["O", 0.167, 0.6985, 0.3888], ["O", 0.6436, 0.5001, 0.3852], ["O", 0.7109, 0.1768, 0.6298], ["O", 0.4071, 0.7763, 0.2944], ["O", 0.6679, 0.8563, 0.325], ["Al", 0.4505, 0.9514, 0.764], ["Al", 0.8977, 0.4609, 0.502], ["Al", 0.0681, 0.3524, 0.6963], ["Al", 0.5043, 0.9829, 0.5163], ["Al", 0.929, 0.6881, 0.4671], ["O", 0.7394, 0.8982, 0.2351], ["Al", 0.6412, 0.5661, 0.4479], ["O", 0.471, 0.6149, 0.575], ["N", 0.3237, 0.771, 0.7405], ["Al", 0.8781, 0.5933, 0.261], ["O", 0.4742, 0.2002, 0.6733], ["Al", 0.2167, 0.6669, 0.4556], ["Al", 0.6259, 0.2544, 0.2716], ["O", 0.1462, 0.7692, 0.8294], ["O", 0.7434, 0.9449, 0.7869], ["Ca", 0.189, 0.6659, 0.266], ["O", 0.7654, 0.248, 0.8099], ["Al", 0.9335, 0.5669, 0.7176], ["O", 0.6191, 0.3699, 0.5891], ["N", 0.9262, 0.6735, 0.6427], ["O", 0.6718, 0.8702, 0.8933], ["O", 0.7511, 0.6983, 0.7535], ["O", 0.8521, 0.3029, 0.4761], ["Al", 0.308, 0.7215, 0.5714], ["O", 0.0762, 0.2207, 0.6568], ["N", 0.7479, 0.6286, 0.2926], ["Al", 0.4681, 0.8864, 0.421], ["Al", 0.1293, 0.8122, 0.3538], ["O", 0.8364, 0.6813, 0.8536], ["Ca", 0.2837, 0.1297, 0.3192], ["Al", 0.1648, 0.2412, 0.5955], ["Al", 0.5761, 0.491, 0.3196], ["Ca", 0.523, 0.9051, 0.6571], ["O", 0.2414, 0.5571, 0.8309], ["Al", 0.4897, 0.7186, 0.3378], ["Al", 0.2829, 0.7272, 0.8097], ["Al", 0.6523, 0.2271, 0.6869], ["Al", 0.0663, 0.1232, 0.7332], ["O", 0.4609, 0.8675, 0.8256], ["O", 0.0334, 0.7627, 0.7325], ["O", 0.6099, 0.4292, 0.802], ["N", 0.3183, 0.2218, 0.577], ["O", 0.2355, 0.4222, 0.585], ["Al", 0.0223, 0.1358, 0.3011], ["O", 0.9126, 0.0146, 0.4681], ["Al", 0.434, 0.9459, 0.3091], ["O", 0.3233, 0.0124, 0.768], ["O", 0.0221, 0.1485, 0.5539], ["Al", 0.0277, 0.8549, 0.6727], ["N", 0.6105, 0.0724, 0.7293], ["Al", 0.3495, 0.4988, 0.5247], ["O", 0.742, 0.8995, 0.5479], ["O", 0.3353, 0.6729, 0.6376], ["Al", 0.7837, 0.8146, 0.2891], ["Al", 0.7104, 0.0188, 0.2805], ["Al", 0.9051, 0.3432, 0.3079], ["O", 0.4963, 0.0089, 0.3729], ["O", 0.4528, 0.5439, 0.3277], ["N", 0.8537, 0.4196, 0.3661], ["O", 0.0417, 0.6213, 0.4806], ["O", 0.7225, 0.651, 0.5783], ["O", 0.611, 0.955, 0.4665], ["Ca", 0.2534, 0.9653, 0.5817], ["O", 0.1783, 0.0448, 0.497], ["O", 0.1812, 0.9672, 0.3907], ["N", 0.0474, 0.5112, 0.6808], ["Ca", 0.8616, 0.0338, 0.6249], ["O", 0.944, 0.9531, 0.7003], ["O", 0.8837, 0.4305, 0.5712], ["Al", 0.238, 0.6309, 0.6959], ["Al", 0.3218, 0.232, 0.5027], ["O", 0.4644, 0.4508, 0.659], ["O", 0.2533, 0.2093, 0.7324], ["O", 0.2589, 0.3466, 0.4818], ["O", 0.0914, 0.4646, 0.3163], ["Ca", 0.6982, 0.5981, 0.6742], ["Al", 0.1392, 0.8846, 0.7811], ["Al", 0.0052, 0.9927, 0.5247], ["O", 0.9782, 0.5186, 0.8868], ["O", 0.1335, 0.4774, 0.428], ["Al", 0.283, 0.0112, 0.4481], ["O", 0.257, 0.9066, 0.3026], ["N", 0.4342, 0.9049, 0.5774], ["Al", 0.9084, 0.7499, 0.5817], ["O", 0.9985, 0.6702, 0.3143], ["O", 0.5195, 0.3157, 0.2981], ["N", 0.808, 0.3955, 0.2547], ["Ca", 0.4111, 0.4328, 0.7542], ["Al", 0.0019, 0.566, 0.6172], ["O", 0.6667, 0.813, 0.6483], ["O", 0.6014, 0.1669, 0.5234], ["O", 0.9516, 0.946, 0.307], ["O", 0.003, 0.9279, 0.599], ["O", 0.5122, 0.4822, 0.5], ["Al", 0.6857, 0.6103, 0.8146], ["N", 0.9731, 0.2235, 0.7507], ["O", 0.4266, 0.7179, 0.4009], ["Ca", 0.655, 0.2511, 0.4321], ["Ca", 0.2667, 0.4164, 0.385], ["N", 0.0367, 0.9799, 0.7912], ["N", 0.8787, 0.1696, 0.2954], ["Al", 0.6, 0.8264, 0.8319], ["Al", 0.3615, 0.5242, 0.6341], ["Al", 0.8319, 0.5776, 0.36], ["O", 0.6948, 0.7417, 0.4492], ["Al", 0.6502, 0.496, 0.5411], ["Al", 0.9645, 0.6378, 0.8449], ["Ca", 0.9966, 0.3733, 0.8288], ["H", 0.1551, 0.1734, 0.2202], ["H", 0.7825, 0.9243, 0.2013], ["H", 0.8312, 0.374, 0.2184], ["H", 0.0028, 0.6672, 0.1786], ["H", 0.0002, 0.5388, 0.9231], ["H", 0.7315, 0.8333, 0.9029], ["H", 0.0459, 0.016, 0.8283], ["H", 0.3287, 0.5628, 0.8421]]}, "structure_after_r2scan": {"lattice_angstrom": [[11.0, 0.0, 0.0], [-5.5, 9.526, 0.0], [0.0, 0.0, 25.663]], "sites_fractional": [["Mo", 0.1763, 0.7803, 0.0532], ["S", 0.84, 0.4448, 0.9927], ["S", 0.8405, 0.4452, 0.114], ["Mo", 0.3423, 0.1129, 0.0535], ["S", 0.0089, 0.7793, 0.992], ["S", 0.0089, 0.7819, 0.1124], ["Mo", 0.1757, 0.2802, 0.0534], ["S", 0.8428, 0.9469, 0.9928], ["S", 0.8431, 0.9472, 0.1135], ["Mo", 0.3433, 0.6132, 0.0539], ["S", 0.0088, 0.2805, 0.9923], ["S", 0.0085, 0.2799, 0.1142], ["Mo", 0.5091, 0.9456, 0.0535], ["S", 0.1769, 0.6133, 0.9932], ["S", 0.1759, 0.6132, 0.1143], ["Mo", 0.5091, 0.4462, 0.0536], ["S", 0.1768, 0.1144, 0.9921], ["S", 0.1756, 0.1136, 0.1142], ["Mo", 0.6751, 0.7792, 0.0533], ["S", 0.343, 0.4469, 0.9926], ["S", 0.3425, 0.446, 0.1145], ["Mo", 0.842, 0.1136, 0.0531], ["S", 0.5085, 0.7788, 0.9925], ["S", 0.5096, 0.7797, 0.1147], ["Mo", 0.6748, 0.2784, 0.0535], ["S", 0.3429, 0.9466, 0.9925], ["S", 0.3425, 0.9462, 0.1144], ["Mo", 0.8412, 0.6122, 0.0531], ["S", 0.5088, 0.2794, 0.9925], ["S", 0.5088, 0.2791, 0.1145], ["Mo", 0.01, 0.948, 0.0527], ["S", 0.6749, 0.6126, 0.9922], ["S", 0.6757, 0.6129, 0.1144], ["Mo", 0.0078, 0.4463, 0.0535], ["S", 0.6749, 0.1119, 0.9921], ["S", 0.6757, 0.1123, 0.1145], ["O", 0.9502, 0.7782, 0.5143], ["N", 0.7657, 0.4966, 0.4839], ["O", 0.1188, 0.1581, 0.3598], ["O", 0.5494, 0.6319, 0.8262], ["O", 0.4052, 0.1656, 0.4507], ["O", 0.2037, 0.9478, 0.6671], ["N", 0.5675, 0.0394, 0.267], ["N", 0.7447, 0.3846, 0.7101], ["Ca", 0.0168, 0.2303, 0.4762], ["O", 0.9189, 0.5006, 0.7889], ["O", 0.9954, 0.6231, 0.2088], ["Al", 0.7739, 0.1, 0.7672], ["O", 0.1581, 0.1548, 0.2582], ["Ca", 0.9626, 0.9282, 0.3943], ["Al", 0.0444, 0.4801, 0.3771], ["O", 0.1357, 0.673, 0.5807], ["Al", 0.7296, 0.872, 0.4785], ["N", 0.3366, 0.8586, 0.467], ["Al", 0.3183, 0.0772, 0.7089], ["Al", 0.7043, 0.242, 0.5734], ["O", 0.259, 0.4508, 0.7023], ["Al", 0.6349, 0.7262, 0.5843], ["Al", 0.8508, 0.854, 0.7613], ["Al", 0.7309, 0.3564, 0.7815], ["O", 0.2942, 0.5993, 0.5102], ["O", 0.929, 0.6985, 0.3988], ["Al", 0.4567, 0.28, 0.6223], ["O", 0.1607, 0.665, 0.3861], ["O", 0.6426, 0.4749, 0.3836], ["O", 0.711, 0.1541, 0.6289], ["O", 0.3951, 0.7404, 0.2944], ["O", 0.6573, 0.8223, 0.3245], ["Al", 0.4513, 0.9295, 0.7636], ["Al", 0.8973, 0.4359, 0.5013], ["Al", 0.066, 0.3277, 0.6956], ["Al", 0.5009, 0.9565, 0.5154], ["Al", 0.9305, 0.6623, 0.4654], ["O", 0.7294, 0.8656, 0.2346], ["Al", 0.6437, 0.5461, 0.4456], ["O", 0.4688, 0.5854, 0.5749], ["N", 0.3271, 0.7479, 0.7397], ["Al", 0.8669, 0.5576, 0.2581], ["O", 0.4725, 0.1734, 0.6716], ["Al", 0.2178, 0.6392, 0.4532], ["Al", 0.6163, 0.2189, 0.2731], ["O", 0.1469, 0.7471, 0.8282], ["O", 0.7435, 0.9232, 0.7874], ["Ca", 0.1767, 0.6318, 0.2675], ["O", 0.7658, 0.2267, 0.8095], ["Al", 0.9301, 0.5432, 0.7161], ["O", 0.6162, 0.3448, 0.5867], ["N", 0.9233, 0.6461, 0.6428], ["O", 0.6795, 0.8744, 0.8945], ["O", 0.7444, 0.6737, 0.7542], ["O", 0.85, 0.2764, 0.4766], ["Al", 0.3042, 0.6954, 0.5703], ["O", 0.0743, 0.1937, 0.6569], ["N", 0.7382, 0.5957, 0.2895], ["Al", 0.4656, 0.861, 0.4198], ["Al", 0.1163, 0.7775, 0.3536], ["O", 0.8364, 0.6558, 0.8545], ["Ca", 0.2744, 0.0957, 0.3206], ["Al", 0.1619, 0.2144, 0.5952], ["Al", 0.5688, 0.4602, 0.3187], ["Ca", 0.518, 0.8765, 0.6572], ["O", 0.2424, 0.537, 0.8318], ["Al", 0.4793, 0.6856, 0.3383], ["Al", 0.2845, 0.706, 0.809], ["Al", 0.6511, 0.2029, 0.686], ["Al", 0.0642, 0.099, 0.7307], ["O", 0.4603, 0.8481, 0.8259], ["O", 0.0289, 0.738, 0.732], ["O", 0.6079, 0.4071, 0.8028], ["N", 0.3154, 0.1951, 0.5762], ["O", 0.2311, 0.3946, 0.5846], ["Al", 0.0135, 0.1042, 0.3022], ["O", 0.9111, 0.9898, 0.468], ["Al", 0.4221, 0.911, 0.3075], ["O", 0.3225, 0.9881, 0.7665], ["O", 0.019, 0.1203, 0.554], ["Al", 0.0233, 0.8293, 0.6714], ["N", 0.6107, 0.0495, 0.7288], ["Al", 0.3479, 0.4722, 0.5242], ["O", 0.7386, 0.8711, 0.5465], ["O", 0.3321, 0.6457, 0.6366], ["Al", 0.7741, 0.7816, 0.2886], ["Al", 0.6996, 0.9849, 0.2807], ["Al", 0.8963, 0.31, 0.3079], ["O", 0.4893, 0.9782, 0.3704], ["O", 0.4452, 0.5117, 0.3291], ["N", 0.8486, 0.3883, 0.3659], ["O", 0.0416, 0.5939, 0.4784], ["O", 0.7211, 0.6253, 0.5775], ["O", 0.6088, 0.9295, 0.4651], ["Ca", 0.2502, 0.9379, 0.581], ["O", 0.1745, 0.0152, 0.4969], ["O", 0.1731, 0.9346, 0.3905], ["N", 0.046, 0.4863, 0.6808], ["Ca", 0.8567, 0.0084, 0.624], ["O", 0.9393, 0.9269, 0.6991], ["O", 0.8816, 0.4059, 0.5704], ["Al", 0.2373, 0.606, 0.6956], ["Al", 0.3156, 0.2004, 0.5023], ["O", 0.462, 0.4237, 0.6582], ["O", 0.2516, 0.1832, 0.7307], ["O", 0.2566, 0.3179, 0.4823], ["O", 0.0822, 0.4309, 0.3149], ["Ca", 0.6956, 0.576, 0.6735], ["Al", 0.1378, 0.8612, 0.7796], ["Al", 0.0011, 0.9641, 0.5246], ["O", 0.9895, 0.5042, 0.8878], ["O", 0.1324, 0.4466, 0.4271], ["Al", 0.2778, 0.9818, 0.4471], ["O", 0.2448, 0.8719, 0.3016], ["N", 0.4327, 0.8783, 0.5766], ["Al", 0.9067, 0.7206, 0.5805], ["O", 0.9883, 0.6376, 0.3111], ["O", 0.5115, 0.283, 0.2987], ["N", 0.7981, 0.3597, 0.2543], ["Ca", 0.4111, 0.4024, 0.7515], ["Al", 1.0, 0.5399, 0.6169], ["O", 0.6624, 0.7857, 0.6476], ["O", 0.5976, 0.1408, 0.5219], ["O", 0.9425, 0.9132, 0.3065], ["O", 0.9993, 0.8985, 0.5984], ["O", 0.5142, 0.4676, 0.497], ["Al", 0.684, 0.5884, 0.8162], ["N", 0.9713, 0.1992, 0.7498], ["O", 0.4191, 0.6893, 0.4017], ["Ca", 0.6543, 0.2269, 0.432], ["Ca", 0.2654, 0.3796, 0.3882], ["N", 0.035, 0.9564, 0.7897], ["N", 0.8681, 0.1355, 0.2958], ["Al", 0.6026, 0.8121, 0.8336], ["Al", 0.3584, 0.4973, 0.6333], ["Al", 0.8278, 0.5457, 0.3584], ["O", 0.7023, 0.7235, 0.4443], ["Al", 0.6471, 0.4723, 0.539], ["Al", 0.9661, 0.6152, 0.8439], ["Ca", 0.9969, 0.3529, 0.8254], ["H", 0.1474, 0.1385, 0.2214], ["H", 0.7804, 0.9008, 0.2023], ["H", 0.8189, 0.3339, 0.2184], ["H", 0.0202, 0.7093, 0.1907], ["H", 0.0623, 0.547, 0.9136], ["H", 0.7506, 0.8504, 0.9019], ["H", 0.0458, 0.9958, 0.8264], ["H", 0.3317, 0.5419, 0.8396]]}, "definitions": "The barrier for holes is the channel's valence edge less the insulator's, and that for electrons is the insulator's conduction edge less the channel's. By our own rule, the glass's valence edge passes over one filled level for every 20 anions, which in oxides usually puts it 0.2 to 0.7 eV under the highest, and with nitrogen can put it further. Its conduction edge passes over up to as many empty levels that are spread over fewer than ten atoms.", "run_times": ["r²SCAN and HSE06 on the channel in our DFT code, 2 runs (3 to 12 atoms): 8 to 30 s each on 16 vCPUs (AMD EPYC, Intel Xeon).", "melt, quench and vibrations of the glass with PET-MAD, 6 runs (125 atoms): 1,982 to 4,266 s each on 4 vCPUs (AMD EPYC).", "r²SCAN relaxation of the glass in our DFT code, 6 runs (125 atoms): 83 to 219 s each on 16 vCPUs (AMD EPYC, Intel Xeon).", "levels of the glass in our DFT code, once with HSE06 and twice with dielectric-dependent PBE0, 6 runs (125 atoms): 193 to 330 s each on 16 vCPUs (AMD EPYC, Intel Xeon).", "melt and quench of the film with PET-MAD, 16 runs (148 atoms): 2,238 to 3,817 s each on 4 vCPUs (AMD EPYC).", "relaxation of the sheet on the film with PET-MAD and D3, 16 runs (184 atoms): 375 to 925 s each on 4 vCPUs (AMD EPYC).", "r²SCAN+rVV10 relaxation of the stack in our DFT code, 16 runs (184 atoms): 57 to 142 s each on 16 vCPUs (AMD EPYC, Intel Xeon)."]}